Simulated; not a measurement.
{"formula": "Al3CoC3", "space_group": "R-3m", "property": "random alloy", "of": {"alloy": "(Al1-xCox)4C3", "x": 0.25}, "method": {"name": "r²SCAN on a special quasirandom cell of 56 atoms, at 0 K and without the entropy of mixing", "program": "The DFT code, and icet 4.0 for the arrangement", "known_error": "We have no test on such alloys, and in our tests on eight alloys of two metals, the mixing energy missed the measured or fitted one by 17 meV per atom on average, and by 48 in Cu–Au."}, "notes": ["In our tests on metals, r²SCAN made strong magnets' moments 14% too large on average, and gave moments to many that have no magnetic order, which can also shift a mixing energy.", "The distances are means over each shared site's 4 nearest atoms.", "Co is spread evenly over 2 kinds of site, though real atoms may prefer one.", "r²SCAN puts the magnetic metals Cr, Fe and Co too low in energy beside many of their compounds, so one that has been made can seem unstable, most of all where that element is among its competing phases. In our tests, the formation energies of CoSb, Co₂P, Zr₂Co, HfCo₂, FeGe, FeSi and Cr₃Si lay about 0.1 to 0.2 eV per atom above measured ones, but those of Pt's alloys with Cr or Fe (CrPt₃, FePt, FePt₃ and Fe₃Pt) lay about as far below."], "caution": "Some of these results are doubtful; see the notes after them.", "values": {"mixing_energy_meV_per_atom": 161.1, "interaction_parameter_eV_per_shared_site": 1.503, "formation_energy_eV_per_atom": 0.109, "net_spin_moment_μB_per_atom": 0.13, "mean_sizes_of_spin_moments_in_atomic_spheres_μB": {"Co": 1.39}, "density_g_per_cm3": 3.75, "volume_Å3_per_atom": 11.13, "volume_above_vegards_law_percent": 2.7, "mean_nearest_neighbour_distances_Å": {"Al–C": 2.05, "Co–C": 2.02}}, "structure": {"cell": {"a": 3.318, "c": 24.521}, "sites": [[{"Al": 0.75, "Co": 0.25}, "6c", 0, 0, 0.1288], [{"Al": 0.75, "Co": 0.25}, "6c", 0, 0, 0.2962], ["C", "3a", 0, 0, 0], ["C", "6c", 0, 0, 0.2168]], "relaxed_in": "r²SCAN", "starting_structure": "one between the relaxed Al4C3 and Co4C3, both begun in the structure of Al4C3, which is a measured one from the Crystallography Open Database"}, "ground_state": {"method": "r²SCAN", "program": "dft", "energy_above_hull_meV_per_atom": 373}, "notes_on_the_results": {"notes": ["Those differ slightly, which adds to the error of any difference between the runs, and can by itself fail a check.", "The cell has no gap in r²SCAN, so HSE06 wasn't run.", "Among measured and predicted phases the hull is of Al4C3 (R-3m), CoAl (Pm-3m) and C, and lies 212 meV per atom below the end members in this structure, from which the mixing energy is taken.", "The mixing energy takes the end members on the cell's own k-points, and would be 161.0 meV per atom with them on their usual meshes. In our tests on small cells of metals, the k-points left errors of up to 4 meV per atom in the mixing energy.", "Neither end member was found to have moments, and the cell was started with parallel spins on Co. Another cell, which was started without spin, gave a mixing energy of 183.5 meV per atom, at x = 0.25. No other start was tried, so a lower state may exist.", "Of its spins, 3 of the 8 on Co ended against the net moment, and 3 of the 8 on Co had turned over.", "The structure is the supercell's average, in Al4C3's symmetry, and the atoms lie up to 0.79 Å from its sites. A learned potential took the relaxation's first steps, and DFT finished it.", "The formation energy is relative to fcc Al, ferromagnetic fcc Co (lower in r²SCAN than its usual form) and graphite."]}, "run_times": {"this_property": ["r²SCAN single point, 2 runs (7 atoms): 3 s (121 k-points, spin-polarised) and 3 s (578 k-points) on 4 vCPUs (AMD EPYC).", "r²SCAN relaxation (7 atoms, 121 k-points, 5 steps): 3 s on 4 vCPUs (AMD EPYC).", "r²SCAN single point with band energies, 2 runs (7 atoms, 121 k-points): 3 s (bands at 95 k-points) and 9 s (bands at 22 k-points) on 4 vCPUs.", "The learned potential PET-OMat, first guess at the structure, which DFT may not use (7 atoms): 11 s on 4 vCPUs (AMD EPYC).", "r²SCAN single point, 18 runs: from 5 s (7 atoms, 784 k-points, light settings) to 54 s (7 atoms, 1,440 k-points) on 4 vCPUs, summing to 6.0 min.", "r²SCAN single point, 5 runs: from 12 s (14 atoms, 392 k-points, spin-polarised, light settings) to 7.0 min (56 atoms, 150 k-points, spin-polarised) on 16 vCPUs (Intel Xeon), summing to 12 min.", "r²SCAN relaxation, 4 runs (7 atoms): from 7 s (722 k-points, 8 steps) to 38 s (200 k-points, spin-polarised, 9 steps) on 4 vCPUs, summing to 86 s.", "r²SCAN relaxation, 2 runs (56 atoms, 80 k-points): 3.1 min (7 steps) and 14 min (spin-polarised, 5 steps) on 16 vCPUs (Intel Xeon).", "r²SCAN single point (7 atoms, 98 k-points, spin-polarised): 42 s on 4 vCPUs (AMD EPYC).", "r²SCAN single point with band energies (7 atoms, 784 k-points, bands at 324 k-points): 16 s on 4 vCPUs (Intel Xeon).", "The learned potential PET-OMat, relaxations of the shaken end members, with the choice of their supercell (56 atoms): 14 s on 4 vCPUs (Intel Xeon).", "icet and the learned potential PET-OMat, search for a special quasirandom structure, and its relaxation to start DFT from (56 atoms): 56 s on 4 vCPUs (AMD EPYC).", "r²SCAN relaxation, with its SCF unconverged (56 atoms, 80 k-points, spin-polarised): 26 min on 16 vCPUs (Intel Xeon).", "r²SCAN relaxation, unconverged (56 atoms, 80 k-points, spin-polarised, 6 steps): 1.8 h on 32 vCPUs (Intel Xeon).", "r²SCAN relaxation, unconverged (56 atoms, 80 k-points, spin-polarised, 6 steps): 21 min on 16 vCPUs (Intel Xeon).", "Together these used 78 vCPU-hours.", "Its runs, timed or not, include those on its pure end members."]}}